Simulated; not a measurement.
{"formula": "AgAu2F12", "space_group": "P-1", "property": "infrared spectrum", "method": {"name": "r²SCAN+rVV10, from the harmonic vibrations at Γ and the Born charges, with those charges from Berry phases, and with the electronic permittivity in HSE06", "program": "dft", "known_error": "In our tests of r²SCAN on 200 measured infrared and Raman lines of 41 crystals, half of the frequencies were within 1.6% and nine in ten within 7%, soft ones worst, but no intensity was compared with a measurement; none of those tests was on a magnet."}, "notes": ["In our tests HSE06's electronic permittivity was 5% below the measured one in MnO, and 7 to 25% below PBEsol+U's in four oxides.", "By symmetry, the optical modes are 21Ag, seen in Raman spectra alone; and 21Au, seen in infrared spectra alone.", "Only a few kinds of bond are examined in naming a mode's motion, so it may also stretch others.", "The lines are at their harmonic, transverse frequencies. Stability away from Γ wasn't calculated. Intensities are areas, averaged over directions and for a mole of the formula as it's written. A relative one has the largest as 100, and is null where symmetry forbids the line. Only the main shares of the kinetic energy are given.", "The values leave out spin–orbit coupling.", "The remaining notes are on the crystal's structure and ground state.", "Without a U, the gap in r²SCAN+rVV10 of a compound with moments on an open d shell can be several times too narrow.", "r²SCAN+rVV10 can choose the wrong magnetic order, or give one to a crystal that really has none."], "caution": "Some of these results are doubtful; see the notes after them.", "values": {"infrared_active_lines": 21, "strongest_line_cm-1": 631, "its_intensity_km_per_mol": 463, "total_intensity_km_per_mol": 2086, "highest_polar_longitudinal_frequency_cm-1": 679, "lines": [{"frequency_cm-1": 50, "symmetry": "Ag", "relative_intensity": null, "raman_active": true, "kinetic_energy": "Au 61%, F 39%", "motion": "shifts AuF₆ groups"}, {"frequency_cm-1": 57, "symmetry": "Ag", "relative_intensity": null, "raman_active": true, "kinetic_energy": "Au 61%, F 39%", "motion": "shifts AuF₆ groups"}, {"frequency_cm-1": 68, "symmetry": "Au", "relative_intensity": 2, "raman_active": false, "kinetic_energy": "F 68%, Ag 29%", "motion": "turns AuF₆ groups"}, {"frequency_cm-1": 76, "symmetry": "Ag", "relative_intensity": null, "raman_active": true, "kinetic_energy": "Au 60%, F 40%", "motion": "shifts AuF₆ groups"}, {"frequency_cm-1": 88, "symmetry": "Au", "relative_intensity": 2, "raman_active": false, "kinetic_energy": "F 77%, Ag 20%", "motion": "turns AuF₆ groups"}, {"frequency_cm-1": 96, "symmetry": "Au", "relative_intensity": 2, "raman_active": false, "kinetic_energy": "F 80%, Ag 18%", "motion": "turns AuF₆ groups"}, {"frequency_cm-1": 100, "symmetry": "Ag", "relative_intensity": null, "raman_active": true, "kinetic_energy": "F 98%", "motion": "turns AuF₆ groups"}, {"frequency_cm-1": 117, "symmetry": "Ag", "relative_intensity": null, "raman_active": true, "kinetic_energy": "F 92%", "motion": "turns AuF₆ groups"}, {"frequency_cm-1": 123, "symmetry": "Au", "relative_intensity": 2, "raman_active": false, "kinetic_energy": "Ag 56%, F 36%"}, {"frequency_cm-1": 154, "symmetry": "Ag", "relative_intensity": null, "raman_active": true, "kinetic_energy": "F 90%", "motion": "turns AuF₆ groups"}, {"frequency_cm-1": 160, "symmetry": "Au", "relative_intensity": 6, "raman_active": false, "kinetic_energy": "F 53%, Ag 42%"}, {"frequency_cm-1": 179, "symmetry": "Au", "relative_intensity": 5, "raman_active": false, "kinetic_energy": "F 52%, Ag 42%"}, {"frequency_cm-1": 200, "symmetry": "Au", "relative_intensity": 1, "raman_active": false, "kinetic_energy": "F 96%", "motion": "bends AuF₆ groups"}, {"frequency_cm-1": 208, "symmetry": "Ag", "relative_intensity": null, "raman_active": true, "kinetic_energy": "F 99%", "motion": "bends AuF₆ groups"}, {"frequency_cm-1": 209, "symmetry": "Au", "relative_intensity": 1, "raman_active": false, "kinetic_energy": "F 98%", "motion": "bends AuF₆ groups"}, {"frequency_cm-1": 214, "symmetry": "Ag", "relative_intensity": null, "raman_active": true, "kinetic_energy": "F 99%", "motion": "bends AuF₆ groups"}, {"frequency_cm-1": 216, "symmetry": "Au", "relative_intensity": 0, "raman_active": false, "kinetic_energy": "F 99%", "motion": "bends AuF₆ groups"}, {"frequency_cm-1": 220, "symmetry": "Ag", "relative_intensity": null, "raman_active": true, "kinetic_energy": "F 99%", "motion": "bends AuF₆ groups"}, {"frequency_cm-1": 227, "symmetry": "Au", "relative_intensity": 0, "raman_active": false, "kinetic_energy": "F 90%", "motion": "bends AuF₆ groups"}, {"frequency_cm-1": 234, "symmetry": "Ag", "relative_intensity": null, "raman_active": true, "kinetic_energy": "F 91%", "motion": "bends AuF₆ groups"}, {"frequency_cm-1": 234, "symmetry": "Au", "relative_intensity": 0, "raman_active": false, "kinetic_energy": "F 81%", "motion": "bends AuF₆ groups"}, {"frequency_cm-1": 241, "symmetry": "Ag", "relative_intensity": null, "raman_active": true, "kinetic_energy": "F 99%", "motion": "bends AuF₆ groups"}, {"frequency_cm-1": 251, "symmetry": "Ag", "relative_intensity": null, "raman_active": true, "kinetic_energy": "F 95%", "motion": "bends AuF₆ groups"}, {"frequency_cm-1": 261, "symmetry": "Au", "relative_intensity": 0, "raman_active": false, "kinetic_energy": "F 76%, Au 22%", "motion": "bends AuF₆ groups"}, {"frequency_cm-1": 266, "symmetry": "Ag", "relative_intensity": null, "raman_active": true, "kinetic_energy": "F 86%", "motion": "bends AuF₆ groups"}, {"frequency_cm-1": 274, "symmetry": "Au", "relative_intensity": 7, "raman_active": false, "kinetic_energy": "F 85%", "motion": "bends AuF₆ groups"}, {"frequency_cm-1": 295, "symmetry": "Ag", "relative_intensity": null, "raman_active": true, "kinetic_energy": "F 91%", "motion": "bends AuF₆ groups"}, {"frequency_cm-1": 331, "symmetry": "Ag", "relative_intensity": null, "raman_active": true, "kinetic_energy": "F 94%", "motion": "bends AuF₆ groups"}, {"frequency_cm-1": 353, "symmetry": "Au", "relative_intensity": 10, "raman_active": false, "kinetic_energy": "F 83%", "motion": "bends AuF₆ groups"}, {"frequency_cm-1": 359, "symmetry": "Au", "relative_intensity": 8, "raman_active": false, "kinetic_energy": "F 82%", "motion": "bends AuF₆ groups"}, {"frequency_cm-1": 502, "symmetry": "Ag", "relative_intensity": null, "raman_active": true, "kinetic_energy": "F 93%", "motion": "stretches Au–F antisymmetrically"}, {"frequency_cm-1": 541, "symmetry": "Au", "relative_intensity": 92, "raman_active": false, "kinetic_energy": "F 95%", "motion": "stretches Au–F antisymmetrically"}, {"frequency_cm-1": 542, "symmetry": "Ag", "relative_intensity": null, "raman_active": true, "kinetic_energy": "F 96%", "motion": "stretches Au–F"}, {"frequency_cm-1": 548, "symmetry": "Au", "relative_intensity": 62, "raman_active": false, "kinetic_energy": "F 95%", "motion": "stretches Au–F"}, {"frequency_cm-1": 575, "symmetry": "Ag", "relative_intensity": null, "raman_active": true, "kinetic_energy": "F 98%", "motion": "stretches Au–F"}, {"frequency_cm-1": 580, "symmetry": "Au", "relative_intensity": 18, "raman_active": false, "kinetic_energy": "F 98%", "motion": "stretches Au–F"}, {"frequency_cm-1": 631, "symmetry": "Au", "relative_intensity": 100, "raman_active": false, "kinetic_energy": "F 86%", "motion": "stretches Au–F antisymmetrically"}, {"frequency_cm-1": 633, "symmetry": "Ag", "relative_intensity": null, "raman_active": true, "kinetic_energy": "F 85%", "motion": "stretches Au–F antisymmetrically"}, {"frequency_cm-1": 646, "symmetry": "Au", "relative_intensity": 63, "raman_active": false, "kinetic_energy": "F 89%", "motion": "stretches Au–F antisymmetrically"}, {"frequency_cm-1": 650, "symmetry": "Ag", "relative_intensity": null, "raman_active": true, "kinetic_energy": "F 89%", "motion": "stretches Au–F antisymmetrically"}, {"frequency_cm-1": 656, "symmetry": "Au", "relative_intensity": 66, "raman_active": false, "kinetic_energy": "F 88%", "motion": "stretches Au–F antisymmetrically"}, {"frequency_cm-1": 663, "symmetry": "Ag", "relative_intensity": null, "raman_active": true, "kinetic_energy": "F 87%", "motion": "stretches Au–F antisymmetrically"}]}, "structure": {"cell": {"a": 5.028, "b": 5.385, "c": 8.363, "alpha": 75.94, "beta": 90.12, "gamma": 68.28}, "sites": [["Ag", "1a", 0, 0, 0], ["Au", "2i", 0.2489, 0.5201, 0.742], ["F", "2i", 0.1484, 0.2532, 0.2817], ["F", "2i", 0.1872, 0.2826, 0.6279], ["F", "2i", 0.2078, 0.2806, 0.9515], ["F", "2i", 0.2981, 0.7523, 0.5477], ["F", "2i", 0.317, 0.755, 0.8698], ["F", "2i", 0.3465, 0.7084, 0.2247]], "relaxed_in": "r²SCAN+rVV10", "starting_structure": "a guess, made by putting other elements into another crystal's structure, and relaxing or resizing it with learned potentials"}, "ground_state": {"method": "r²SCAN+rVV10", "program": "dft", "energy_above_hull_meV_per_atom": 0, "magnetic_order": "antiferromagnetic", "kind_of_order_is_decided_in_this_method": false}, "notes_on_the_results": {"notes": ["The second strongest line, at 541 cm⁻¹, is 92% as strong as the strongest, so a small error could make them change places.", "The Born charges, as means over directions and each element's atoms, are 2.35 for Ag, 3.04 for Au and −0.70 for F. A line's dipole needn't follow from the mean Born charges, since their principal values run from 1.49 to 3.02 for Ag and from −1.94 to −0.18 for F.", "The remaining notes are on the crystal's structure and ground state.", "The magnetic order is undecided, since the lowest states are too close to rank with confidence.", "The gap depends on the order: in r²SCAN+rVV10 and on the same k-points, another state, with a net moment of 1.0 μB per formula unit, has a gap that is 0.06 eV narrower."]}, "run_times": {"this_property": ["r²SCAN+rVV10 finite-difference Γ-point phonons with their ground state (30 atoms, 112 k-points, spin-polarised): 63 min on 16 vCPUs (AMD EPYC).", "r²SCAN+rVV10 single point with Berry-phase polarisation, 46 runs (30 atoms, 140 k-points, spin-polarised): 49 s to 2.5 min each on 16 vCPUs, summing to 80 min.", "HSE06 single point (30 atoms, 24 k-points, spin-polarised): 1.9 min on 16 vCPUs (AMD EPYC).", "HSE06 DFPT permittivity and Born charges with their ground state (30 atoms, 24 k-points, spin-polarised): 85 min on 32 vCPUs (AMD EPYC).", "Together these used 84 vCPU-hours."]}}